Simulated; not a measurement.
{"material": "amorphous SiO₂/largely crystalline HfO₂ with an oxide layer of 75% Ge and 25% Pm", "family": "dipole layers between amorphous silica and largely crystalline hafnia", "design": {"dopant": "Ge", "codopant": "Pm", "share": 25}, "added_cations_1e14_per_cm2": {"Ge": 5.44, "Pm": 1.81}, "method": "Learned potentials made this structure. NEP89 quenched the two films, and PET-MAD relaxed them, and then, with every mass set to 25 u, melted the middle of the stack at 5000 K, held it at 3200 K for 4.5 ps, cooled it to 1400 K in 9 ps and then to 100 K, and relaxed it. r²SCAN in our DFT code at 500 eV (PAW, Γ point, dipole correction) then relaxed it for up to 12 steps, towards 0.12 eV/Å. Atoms tagged 0 stayed where the potentials put them, and those tagged 2 moved as one body. The undoped stacks' and crystalline oxides' values were calculated beforehand in our DFT code, with the same PAW files. A threshold shift is the vacuum step of a blank, which is the same stack with a layer of HfO₂, less this stack's. The learned potential is poor for open 4f shells, so it melted La in place of Pm, and only the DFT relaxation tells the two apart. There Pm is trivalent, with its 4f electrons held in the core, so their levels are left out of the gap.", "check_against_measurements": "This method missed its check: for six elements, differences between mean shifts were 0.32 V off, where 0.25 was allowed and predicting no change gives 0.44. That supports a large change's direction, and not its size. The other quantities are unchecked. No measured shift was compared for Ge. No measured shift was compared for Pm.", "limits": "There is no silicon channel, gate metal or fixed charge, and the layer was put at the interface by hand. The potentials have no explicit long-range electrostatics. PET-MAD's energies favour large dipoles more than r²SCAN's do, so it probably exaggerates differences between layers. The slab's free faces can set its gap. The melt's height is fixed by an assumed volume for each oxide, which the added thickness mostly repeats.", "note": "This is one small glass. Its step scatters from glass to glass by 0.6 to 1.2 V, depending on the layer, so only the mean of many is a prediction. A state's shares are as our DFT code divides it among the atoms, and another division would give other shares.", "caution": "Some of these results are doubtful; see the notes after them.", "zero_of_the_shifts": "The blank only adds HfO₂ to HfO₂, which should shift nothing, yet its vacuum step lies 0.26 ± 0.05 V from that of the stack with no layer, for an unknown cause. So the zero of these shifts is unsure by about that much, and those from the blank were mostly more negative than the measured ones. This layer's mean shift is negative from the blank and positive from the stack with no layer, so the calculation doesn't show which way it moves a threshold.", "threshold_shift_of_all_cells_V": {"mean": -0.128, "standard_error": 0.075, "cells": 126, "mean_from_the_stack_with_no_layer": 0.147}, "r2SCAN": {"vacuum_step_hafnia_less_silica_eV": -0.737, "slab_gap_eV": 3.777, "highest_filled_state_shares": {"Si": 0.0, "O": 0.96, "Hf": 0.04, "Pm": 0.0, "Ge": 0.0}, "lowest_empty_state_shares": {"Si": 0.01, "O": 0.53, "Hf": 0.34, "Pm": 0.01, "Ge": 0.11}, "threshold_shift_V": -1.284, "largest_force_left_eV_per_angstrom": 0.11, "dopants": {"Ge": {"effective_coordination_number": 3.97, "oxygen_bond_angstrom": 1.764, "share_of_its_oxygens_on_Si": 0.29, "share_of_its_oxygens_on_Hf": 0.62}, "Pm": {"effective_coordination_number": 4.98, "oxygen_bond_angstrom": 2.348, "share_of_its_oxygens_on_Si": 0.55, "share_of_its_oxygens_on_Hf": 0.55}}, "Si_O_Si_bridges": 42, "oxygens_on_one_Si": 13, "O_O_bonds": 0}, "structure_from_the_learned_potentials": {"cell_angstrom": [10.5, 10.5, 29.0], "elements": "Si O O Si O O Si O O O O O O O O O O O Si Si O Si O O O O Si Si O O Si O O Si Si O Si O Si Si O O O O Si Si O O O O O O O Si Si O O O Si Si Si O O Si O O O Si O O O Si O Hf Hf O Hf O O O Hf O O Hf O O O O O O Hf Hf Hf O O O O Hf O Hf Hf O O Hf Hf O O Hf O Hf Hf O Hf O Hf O Hf O O O O O Hf O O Hf O O O Hf O O O O O O O O O O O Hf O Hf O Pm O Ge Ge Ge O Ge Ge O O O O O O O Pm O O Ge O O O", "tags": "11011001011100100110111101100100010001010000011110010010001101101000101011122212211221222112121122221112122112222112111122112212112121122122111211111111111111111111111", "positions_angstrom": [[3.846, 9.738, 11.45], [3.376, 6.546, 9.851], [6.627, 9.704, 5.357], [10.104, 2.954, 12.168], [6.814, 6.227, 15.033], [6.718, 4.893, 7.551], [4.509, 2.993, 8.264], [5.866, 2.916, 9.092], [7.6, 8.615, 7.648], [0.458, 3.845, 13.245], [6.427, 4.247, 12.889], [6.799, 9.672, 10.123], [5.556, 5.339, 5.213], [1.045, 4.351, 5.874], [4.105, 9.838, 9.848], [8.348, 3.036, 8.214], [1.243, 9.675, 5.488], [8.521, 3.028, 12.418], [2.584, 5.711, 11.076], [0.204, 8.68, 6.264], [5.929, 8.649, 14.702], [8.505, 7.153, 11.751], [2.995, 0.571, 11.886], [1.588, 6.465, 12.151], [4.457, 6.346, 7.333], [8.145, 7.437, 10.162], [7.165, 7.669, 14.275], [7.862, 9.688, 6.433], [9.864, 2.401, 6.177], [1.535, 4.871, 10.151], [4.021, 10.445, 8.373], [7.293, 3.114, 5.766], [2.915, 6.08, 5.24], [1.062, 3.391, 9.823], [3.371, 5.82, 8.396], [4.822, 3.277, 6.684], [7.117, 3.914, 8.794], [9.196, 9.75, 9.586], [1.555, 5.878, 6.13], [7.695, 4.314, 11.861], [3.652, 4.265, 8.813], [3.831, 10.454, 5.253], [1.917, 5.953, 7.711], [3.85, 1.557, 8.463], [6.113, 4.17, 6.212], [1.394, 0.793, 11.421], [7.339, 4.482, 10.279], [0.732, 8.922, 14.949], [5.294, 9.898, 12.233], [1.891, 1.73, 6.106], [5.171, 9.845, 7.392], [1.957, 2.342, 10.722], [8.015, 0.734, 6.922], [0.844, 2.901, 6.61], [6.709, 0.034, 11.488], [9.223, 9.119, 5.756], [2.683, 10.059, 7.538], [0.941, 3.118, 8.224], [0.257, 9.385, 9.388], [7.906, 8.814, 9.295], [2.395, 0.167, 6.051], [0.011, 6.266, 14.698], [7.186, 7.488, 12.658], [8.362, 2.306, 6.743], [1.062, 0.178, 9.93], [4.749, 7.971, 5.334], [0.517, 7.113, 5.872], [4.431, 6.442, 5.719], [9.751, 8.023, 12.346], [0.293, 8.938, 7.871], [10.131, 3.293, 10.579], [5.069, 9.499, 5.792], [2.098, 7.266, 19.596], [5.333, 10.412, 18.108], [6.027, 0.217, 14.22], [3.692, 9.092, 21.967], [4.809, 7.343, 22.256], [6.174, 0.34, 23.728], [2.976, 7.161, 14.945], [3.69, 5.597, 21.968], [4.807, 0.342, 22.253], [3.596, 8.996, 17.768], [0.167, 1.443, 12.36], [7.473, 9.086, 23.357], [3.692, 2.094, 21.966], [4.843, 7.124, 20.105], [8.942, 5.589, 21.968], [6.218, 2.086, 21.77], [8.617, 0.336, 23.779], [1.005, 4.246, 16.182], [9.728, 9.719, 13.849], [2.224, 9.09, 23.361], [3.28, 5.586, 19.737], [3.368, 3.844, 23.78], [0.863, 9.803, 12.38], [4.581, 4.034, 20.073], [8.617, 3.835, 23.778], [4.807, 3.845, 22.254], [8.622, 7.338, 23.785], [7.469, 2.086, 23.354], [4.094, 2.028, 15.859], [7.713, 10.322, 12.799], [6.223, 8.559, 18.117], [2.221, 2.092, 23.356], [0.843, 0.638, 16.873], [0.925, 3.843, 23.73], [8.944, 9.086, 21.967], [0.425, 2.151, 19.573], [0.757, 9.353, 17.775], [10.061, 7.338, 22.259], [10.057, 3.838, 22.254], [0.972, 9.081, 21.777], [7.472, 5.587, 23.357], [7.163, 3.556, 16.934], [8.407, 5.176, 19.588], [3.373, 7.345, 23.787], [7.466, 1.488, 20.025], [8.001, 7.126, 20.09], [4.614, 1.615, 13.929], [5.126, 0.229, 16.065], [6.22, 9.084, 21.773], [6.18, 7.338, 23.73], [5.52, 3.926, 18.215], [9.848, 3.816, 20.185], [6.175, 3.841, 23.728], [2.221, 5.593, 23.36], [6.684, 5.733, 18.46], [0.968, 2.086, 21.772], [9.504, 0.809, 20.053], [6.791, 4.156, 14.94], [6.22, 5.588, 21.772], [9.668, 0.609, 15.465], [0.97, 5.586, 21.774], [5.675, 0.44, 19.988], [4.942, 3.927, 15.738], [3.368, 0.344, 23.778], [8.941, 2.085, 21.964], [4.711, 2.06, 17.815], [0.93, 7.337, 23.735], [0.926, 0.342, 23.729], [7.306, 0.902, 17.998], [8.335, 1.946, 16.524], [1.776, 1.204, 18.593], [10.058, 0.337, 22.255], [8.717, 5.573, 12.063], [4.404, 2.769, 11.818], [3.054, 8.451, 11.878], [1.24, 8.139, 11.812], [10.444, 4.516, 14.777], [6.427, 7.305, 19.343], [2.254, 1.429, 15.792], [0.796, 5.205, 17.655], [2.036, 8.336, 18.266], [3.61, 4.795, 11.875], [7.238, 3.38, 19.522], [1.452, 6.866, 17.088], [9.654, 5.526, 18.096], [4.127, 5.47, 17.932], [7.086, 1.793, 14.921], [8.896, 3.808, 15.171], [4.716, 7.164, 16.302], [8.493, 8.455, 14.744], [10.039, 2.095, 17.667], [1.302, 7.31, 15.262], [1.72, 4.432, 18.914], [0.802, 8.076, 10.128], [6.329, 1.557, 11.344]]}, "structure_after_r2SCAN": {"cell_angstrom": [10.5, 10.5, 29.0], "elements": "Si O O Si O O Si O O O O O O O O O O O Si Si O Si O O O O Si Si O O Si O O Si Si O Si O Si Si O O O O Si Si O O O O O O O Si Si O O O Si Si Si O O Si O O O Si O O O Si O Hf Hf O Hf O O O Hf O O Hf O O O O O O Hf Hf Hf O O O O Hf O Hf Hf O O Hf Hf O O Hf O Hf Hf O Hf O Hf O Hf O O O O O Hf O O Hf O O O Hf O O O O O O O O O O O Hf O Hf O Pm O Ge Ge Ge O Ge Ge O O O O O O O Pm O O Ge O O O", "tags": "11011001011100100110111101100100010001010000011110010010001101101000101011122212211221222112121122221112122112222112111122112212112121122122111211111111111111111111111", "positions_angstrom": [[3.766, 9.752, 11.41], [3.356, 6.56, 9.845], [6.627, 9.704, 5.357], [9.988, 3.024, 12.096], [6.539, 6.497, 14.958], [6.718, 4.893, 7.551], [4.509, 2.993, 8.264], [5.866, 2.918, 9.094], [7.6, 8.615, 7.648], [0.304, 3.949, 13.162], [6.28, 4.37, 12.757], [6.755, 9.808, 10.021], [5.556, 5.339, 5.213], [1.045, 4.351, 5.874], [4.057, 9.794, 9.819], [8.348, 3.036, 8.214], [1.243, 9.675, 5.488], [8.402, 3.091, 12.312], [2.522, 5.764, 11.072], [0.204, 8.68, 6.264], [5.78, 8.918, 14.61], [8.404, 7.252, 11.747], [2.933, 0.611, 11.791], [1.49, 6.515, 12.111], [4.457, 6.346, 7.333], [8.06, 7.512, 10.157], [6.999, 7.915, 14.213], [7.862, 9.688, 6.433], [9.864, 2.401, 6.177], [1.486, 4.928, 10.12], [4.021, 10.445, 8.373], [7.293, 3.114, 5.766], [2.915, 6.08, 5.24], [1.013, 3.45, 9.805], [3.371, 5.82, 8.396], [4.822, 3.277, 6.684], [7.117, 3.914, 8.794], [9.164, 9.796, 9.56], [1.555, 5.878, 6.13], [7.593, 4.404, 11.813], [3.652, 4.265, 8.813], [3.831, 10.454, 5.253], [1.917, 5.953, 7.711], [3.85, 1.557, 8.463], [6.113, 4.17, 6.212], [1.316, 0.84, 11.382], [7.329, 4.58, 10.223], [0.542, 9.187, 14.907], [5.222, 9.929, 12.15], [1.891, 1.73, 6.106], [5.171, 9.845, 7.392], [1.905, 2.413, 10.723], [8.015, 0.734, 6.922], [0.844, 2.901, 6.61], [6.611, 0.118, 11.408], [9.223, 9.119, 5.756], [2.683, 10.059, 7.538], [0.941, 3.118, 8.224], [0.225, 9.442, 9.363], [7.864, 8.874, 9.277], [2.395, 0.167, 6.051], [-0.176, 6.504, 14.517], [7.078, 7.651, 12.606], [8.362, 2.306, 6.743], [1.003, 0.264, 9.87], [4.749, 7.971, 5.334], [0.517, 7.113, 5.872], [4.431, 6.442, 5.719], [9.671, 8.115, 12.298], [0.293, 8.938, 7.871], [10.063, 3.347, 10.507], [5.069, 9.499, 5.792], [1.856, 7.524, 19.433], [5.094, 10.696, 17.864], [5.805, 0.479, 14.055], [3.436, 9.346, 21.666], [4.554, 7.598, 21.955], [5.919, 0.595, 23.428], [2.755, 7.409, 14.802], [3.435, 5.851, 21.667], [4.552, 0.596, 21.952], [3.32, 9.204, 17.513], [0.074, 1.521, 12.297], [7.217, 9.34, 23.056], [3.436, 2.348, 21.665], [4.611, 7.389, 19.816], [8.687, 5.844, 21.667], [5.963, 2.34, 21.469], [8.362, 0.59, 23.478], [0.789, 4.475, 15.997], [9.55, 9.923, 13.717], [1.969, 9.345, 23.06], [3.041, 5.855, 19.463], [3.112, 4.098, 23.479], [0.779, 9.891, 12.306], [4.311, 4.277, 19.777], [8.361, 4.089, 23.477], [4.551, 4.099, 21.953], [8.366, 7.592, 23.484], [7.214, 2.34, 23.054], [3.783, 2.27, 15.63], [7.647, 10.447, 12.678], [5.947, 8.807, 17.816], [1.966, 2.347, 23.055], [0.595, 0.827, 16.636], [0.67, 4.097, 23.429], [8.688, 9.34, 21.666], [0.218, 2.412, 19.292], [0.481, 9.61, 17.678], [9.806, 7.592, 21.958], [9.802, 4.092, 21.954], [0.717, 9.335, 21.476], [7.217, 5.841, 23.056], [6.937, 3.789, 16.726], [8.134, 5.42, 19.324], [3.118, 7.599, 23.486], [7.236, 1.756, 19.761], [7.771, 7.398, 19.785], [4.373, 1.866, 13.722], [4.81, 0.482, 15.821], [5.965, 9.338, 21.472], [5.924, 7.592, 23.429], [5.235, 4.192, 17.924], [9.572, 4.05, 19.89], [5.92, 4.095, 23.427], [1.966, 5.847, 23.059], [6.425, 5.982, 18.189], [0.713, 2.34, 21.471], [9.284, 1.066, 19.768], [6.539, 4.457, 14.798], [5.964, 5.842, 21.471], [9.43, 0.847, 15.24], [0.714, 5.841, 21.473], [5.424, 0.696, 19.728], [4.699, 4.154, 15.588], [3.112, 0.598, 23.478], [8.686, 2.339, 21.663], [4.438, 2.295, 17.568], [0.675, 7.591, 23.434], [0.671, 0.597, 23.428], [7.059, 1.142, 17.745], [8.116, 2.196, 16.297], [1.57, 1.472, 18.303], [9.802, 0.591, 21.954], [8.594, 5.671, 12.087], [4.202, 2.798, 11.676], [2.962, 8.493, 11.883], [1.142, 8.193, 11.8], [10.232, 4.758, 14.602], [6.194, 7.569, 19.05], [1.97, 1.62, 15.504], [0.531, 5.447, 17.448], [1.77, 8.587, 18.101], [3.514, 4.837, 11.887], [6.966, 3.626, 19.253], [1.176, 7.112, 16.943], [9.379, 5.765, 17.831], [3.874, 5.782, 17.654], [6.871, 2.001, 14.72], [8.65, 4.101, 14.965], [4.482, 7.511, 16.122], [8.35, 8.652, 14.672], [9.819, 2.324, 17.408], [1.09, 7.551, 15.144], [1.469, 4.673, 18.697], [0.777, 8.144, 10.106], [6.141, 1.625, 11.362]]}, "notes_on_the_results": {"known_limit": "Where our DFT code holds a lanthanide's 4f shell in the core, it uses pslibrary's PAW files with an added f projector. That projector was set by agreement with VASP, so a repeat in VASP isn't wholly independent. "}, "run_times": ["melt and quench of 2 cells with the learned potential PET-MAD, 64 runs (167 atoms): 2,065 to 4,726 s each on 4 vCPUs (AMD EPYC, Intel Xeon).", "r²SCAN relaxation in our DFT code, 127 runs (167 atoms): 105 to 1,175 s each on 16 vCPUs (AMD EPYC, Intel Xeon).", "HSE06 single point in our DFT code, 4 runs (167 atoms): 451 to 855 s each on 16 vCPUs (AMD EPYC)."]}